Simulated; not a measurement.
{"formula": "RaSr2CoO5", "space_group": "I4/mcm", "property": "magnetic ground state among collinear orders", "method": {"name": "r²SCAN+U (U = 2.3 eV on Co)", "program": "dft", "known_error": "On oxides and halides with a U in our tests, it told rightly whether a magnet has a net moment or is an antiferromagnet in 158 of 184, missed measured ordered moments by 0.3 μB on average, and gave an order to 10 of 11 that really have none."}, "notes": ["The moments are spins alone, and a site's is that within a sphere whose radius is about 0.4 of its atom's shortest bond.", "A label such as O2 counts that element's sites, in the structure's order.", "The values with spin–orbit coupling rest on a further run, with no atom moved and the spins started along c. All the others leave it out.", "One compound that might be among its lowest competing phases, Ra₈Co₇O₂₁ (structure by analogy, space group Fdd2, with 72 atoms in its primitive cell), went uncalculated, so the energy above the hull may be too low.", "Nearly all the compounds of Ra from which the hull is built are copies of like elements' compounds, so a missing competing phase is likelier than usual.", "In our tests on oxides, the gap in r²SCAN with a U missed measured ones by 0.5 eV on average, and was about as often too wide as too narrow."], "caution": "Some of these results are doubtful; see the notes after them.", "structure": {"cell": {"a": 7.063, "c": 11.398}, "sites": [["Ra", "4a", 0, 0, 0.25], ["Sr", "8h", 0.1782, 0.6782, 0], ["Co", "4b", 0, 0.5, 0.25], ["O", "4c", 0, 0, 0], ["O", "16l", 0.1374, 0.6374, 0.3515]], "relaxed_in": "r²SCAN+U (U = 2.3 eV on Co)", "starting_structure": "a guess, made by putting other elements into another crystal's structure, with its cell estimated from like compounds, by learned potentials and a fit to DFT's volumes"}, "values": {"magnetic_order": "antiferromagnetic", "kind_of_order_is_decided_in_this_method": true, "net_moment_μB_per_formula_unit": 0.0, "site_moments_μB": {"Co": [2.94, -2.94], "O2": [0.37, -0.37]}, "with_spin_orbit": {"sizes_of_spin_moments_μB": {"Co": 2.93, "O": {"from": 0.0, "to": 0.37}}}, "without_it_on_the_same_k_points": {"sizes_of_spin_moments_μB": {"Co": 2.94, "O": {"from": 0.0, "to": 0.37}}}, "list_of_orders": [{"order": "the ground state's order (spins opposed in none of the Co–Co pairs at 4.99 Å and all at 5.70 Å)", "energy_meV_per_magnetic_atom": -6.1}, {"order": "spins opposed in half of the Co–Co pairs at 4.99 Å and all at 5.70 Å", "energy_meV_per_magnetic_atom": -4.2}, {"order": "spins opposed in all of the Co–Co pairs at 4.99 Å and all at 5.70 Å", "energy_meV_per_magnetic_atom": -1.8}, {"order": "spins opposed in half of the Co–Co pairs at 4.99 Å and half at 5.70 Å", "energy_meV_per_magnetic_atom": -1.0}, {"order": "parallel spins", "energy_meV_per_magnetic_atom": 0}]}, "ground_state": {"method": "r²SCAN+U", "program": "dft", "energy_above_hull_meV_per_atom": 0}, "notes_on_the_results": {"notes": ["By their coarse meshes of k-points, the list's energies can be several meV off.", "Spins are parallel out to 4.99 Å, and opposed in all of the Co–Co pairs at 5.70 Å and in none at 7.06 Å. The spins form alternating (001) layers, 5.7 Å apart.", "This is the lowest state found from eight collinear starts. The list's distances and energies, per Co, are from rougher runs with fewer k-points, on the structure relaxed from parallel spins. With the full k-points, and relaxed only where that promised a gain, this state lies 6.1 meV per Co below parallel spins. Relaxing this order promised next to no gain, so its structure is the one to which the parallel start relaxed. The list leaves out further states, from +1.9 up.", "The electrons with a U may settle in several states, and this is the lowest that a search found in this cell."]}}